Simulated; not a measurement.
{"series": "Core levels after adsorption of the compounds MI4 on bare α-Al₂O₃(0001)", "what_changes": "the central atom M", "about": "These values are gathered from the members' own records, and the series may have further members that aren't given here. A pair of members is compared in the methods that have both. The methods disagree on it if two put it in opposite orders, each by more than any stated margin, and it's otherwise too close to tell if one is within that margin. Signs are counted likewise. A percentage is null where the mean size is within the margin. Agreement between methods doesn't show that they're right.", "quantities": [{"quantity": "shift of the named atom's line from the free molecule's, in eV", "methods_and_checks": ["Plane-wave PAW DFT in VASP 6.6.1, as the difference of total energies with and without a core hole, corrected on a surface for the hole's periodic images. Each functional takes the same structure, which r²SCAN+rVV10 in our DFT code relaxed, mostly from a learned potential's proposal. Each element's binding energies are tied to one measured line, so the functionals' agreement on their size shows little, and it's their changes between members that test them. The runs have a frozen core, and on our test molecules r²SCAN's 2p shifts of Al, Si, P and S were on average 6 to 7% larger than all-electron PySCF's, by up to 0.6 eV, and some metals' were off by as large a share or more. A small shift whose initial- and final-state parts nearly cancel can be off by a larger one. A member with unlike atoms of an element gives the sort that its note names. Unless the quantity names an element, that atom can be of another element from one member to the next, as the one that binds comes first. Outside metals each face has its own zero, its vacuum level, so a change of binding energy between faces includes that of their potentials, and spectra wouldn't show it as it stands. Members can differ in their site and coverage, and their own records have the known errors."], "members": [{"member": "TiI4", "note": "Its energy was slow to settle, probably as electrons drifted into a level that the hole pulls down, so every functional's value may include some or all of that transfer.", "HSE06": -0.47, "PBEsol": -0.72}, {"member": "HfI4", "note": "4f7/2 of Hf in HfI4, bonded to 4 I, and to 3 O of the surface; counted from free HfI4's Hf bonded to 4 I; its sort is unchecked against measurements", "r²SCAN": -0.82, "HSE06": -0.83, "PBEsol": -0.89}]}, {"quantity": "I 3d5/2 binding energy from the clean face's vacuum level, in eV", "methods_and_checks": ["Plane-wave PAW DFT in VASP 6.6.1, as the difference of total energies with and without a core hole, corrected on a surface for the hole's periodic images. Each functional takes the same structure, which r²SCAN+rVV10 in our DFT code relaxed, mostly from a learned potential's proposal. Each element's binding energies are tied to one measured line, so the functionals' agreement on their size shows little, and it's their changes between members that test them. The runs have a frozen core, and on our test molecules r²SCAN's 2p shifts of Al, Si, P and S were on average 6 to 7% larger than all-electron PySCF's, by up to 0.6 eV, and some metals' were off by as large a share or more. A small shift whose initial- and final-state parts nearly cancel can be off by a larger one. A member with unlike atoms of an element gives the sort that its note names. Unless the quantity names an element, that atom can be of another element from one member to the next, as the one that binds comes first. Outside metals each face has its own zero, its vacuum level, so a change of binding energy between faces includes that of their potentials, and spectra wouldn't show it as it stands. Members can differ in their site and coverage, and their own records have the known errors."], "members": [{"member": "TiI4", "note": "", "r²SCAN": 624.68, "HSE06": 624.74, "PBEsol": 624.73}, {"member": "HfI4", "note": "3d5/2 of I in HfI4, bonded to Hf, and to Al of the surface; its sort is unchecked against measurements", "r²SCAN": 624.92, "HSE06": 624.95, "PBEsol": 624.95}], "agreement": {"margin": 0.1, "all methods": {"on_each_member's_sign": {"agree": 2, "disagree": 0}, "on_each_pair's_order": {"agree": 1, "disagree": 0}}, "HSE06 against r²SCAN": {"on_each_member's_sign": {"agree": 2, "disagree": 0}, "on_each_pair's_order": {"agree": 1, "disagree": 0}, "mean_difference": 0.045, "mean_absolute_difference_as_percent_of_the_mean_size": 0.0, "mean_absolute_difference_in_changes_between_members_as_percent_of_their_mean_size": 12.5}, "PBEsol against r²SCAN": {"on_each_member's_sign": {"agree": 2, "disagree": 0}, "on_each_pair's_order": {"agree": 1, "disagree": 0}, "mean_difference": 0.04, "mean_absolute_difference_as_percent_of_the_mean_size": 0.0, "mean_absolute_difference_in_changes_between_members_as_percent_of_their_mean_size": 8.3}}}, {"quantity": "shift from the substrate's own line, of a surface atom that the species has changed, in eV", "methods_and_checks": ["Plane-wave PAW DFT in VASP 6.6.1, as the difference of total energies with and without a core hole, corrected on a surface for the hole's periodic images. Each functional takes the same structure, which r²SCAN+rVV10 in our DFT code relaxed, mostly from a learned potential's proposal. Each element's binding energies are tied to one measured line, so the functionals' agreement on their size shows little, and it's their changes between members that test them. The runs have a frozen core, and on our test molecules r²SCAN's 2p shifts of Al, Si, P and S were on average 6 to 7% larger than all-electron PySCF's, by up to 0.6 eV, and some metals' were off by as large a share or more. A small shift whose initial- and final-state parts nearly cancel can be off by a larger one. A member with unlike atoms of an element gives the sort that its note names. Unless the quantity names an element, that atom can be of another element from one member to the next, as the one that binds comes first. Outside metals each face has its own zero, its vacuum level, so a change of binding energy between faces includes that of their potentials, and spectra wouldn't show it as it stands. Members can differ in their site and coverage, and their own records have the known errors."], "members": [{"member": "TiI4", "note": "1s of surface O bonded to 3 Al, and to Ti of the species; the mean of 1 at 0.64 and 2 at 0.85 in r²SCAN; its own record has a doubt; its sort is unchecked against measurements", "r²SCAN": 0.78, "HSE06": 0.86, "PBEsol": 0.73}, {"member": "HfI4", "note": "1s of surface O bonded to 3 Al, and to Hf of the species; its sort is unchecked against measurements", "r²SCAN": 1.0, "HSE06": 1.05, "PBEsol": 0.95}], "agreement": {"margin": 0.1, "all methods": {"on_each_member's_sign": {"agree": 2, "disagree": 0}, "on_each_pair's_order": {"agree": 1, "disagree": 0}}, "HSE06 against r²SCAN": {"on_each_member's_sign": {"agree": 2, "disagree": 0}, "on_each_pair's_order": {"agree": 1, "disagree": 0}, "mean_difference": 0.065, "mean_absolute_difference_as_percent_of_the_mean_size": 7.3, "mean_absolute_difference_in_changes_between_members_as_percent_of_their_mean_size": 13.6}, "PBEsol against r²SCAN": {"on_each_member's_sign": {"agree": 2, "disagree": 0}, "on_each_pair's_order": {"agree": 1, "disagree": 0}, "mean_difference": -0.05, "mean_absolute_difference_as_percent_of_the_mean_size": 5.6, "mean_absolute_difference_in_changes_between_members_as_percent_of_their_mean_size": 0.0}}}]}